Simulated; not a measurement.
{"material": "amorphous SiO₂/largely crystalline HfO₂ with an oxide layer of 50% Dy and 50% Nb", "family": "dipole layers between amorphous silica and largely crystalline hafnia", "design": {"dopant": "Dy", "codopant": "Nb", "share": 50}, "added_cations_1e14_per_cm2": {"Dy": 3.63, "Nb": 3.63}, "method": "Learned potentials made this structure. NEP89 quenched the two films, and PET-MAD relaxed them, and then, with every mass set to 25 u, melted the middle of the stack at 5000 K, held it at 3200 K for 4.5 ps, cooled it to 1400 K in 9 ps and then to 100 K, and relaxed it. r²SCAN in our DFT code at 500 eV (PAW, Γ point, dipole correction) then relaxed it for up to 12 steps, towards 0.12 eV/Å. Atoms tagged 0 stayed where the potentials put them, and those tagged 2 moved as one body. The undoped stacks' and crystalline oxides' values were calculated beforehand in our DFT code, with the same PAW files. A threshold shift is the vacuum step of a blank, which is the same stack with a layer of HfO₂, less this stack's. The learned potential is poor for open 4f shells, so it melted Y in place of Dy, and only the DFT relaxation tells the two apart. There Dy is trivalent, with its 4f electrons held in the core, so their levels are left out of the gap.", "check_against_measurements": "This method missed its check: for six elements, differences between mean shifts were 0.32 V off, where 0.25 was allowed and predicting no change gives 0.44. That supports a large change's direction, and not its size. The other quantities are unchecked. Measured with Dy alone, in other stacks: about −0.25 V from a 1 nm cap, of which an unknown share reached the interface (Van Elshocht et al., Journal of Vacuum Science and Technology B 27, 209, 2009). No measured shift was compared for Nb.", "limits": "There is no silicon channel, gate metal or fixed charge, and the layer was put at the interface by hand. The potentials have no explicit long-range electrostatics. PET-MAD's energies favour large dipoles more than r²SCAN's do, so it probably exaggerates differences between layers. The slab's free faces can set its gap. The melt's height is fixed by an assumed volume for each oxide, which the added thickness mostly repeats.", "note": "This is one small glass. Its step scatters from glass to glass by 0.6 to 1.2 V, depending on the layer, so only the mean of many is a prediction. A state's shares are as our DFT code divides it among the atoms, and another division would give other shares.", "caution": "Some of these results are doubtful; see the notes after them.", "zero_of_the_shifts": "The blank only adds HfO₂ to HfO₂, which should shift nothing, yet its vacuum step lies 0.26 ± 0.05 V from that of the stack with no layer, for an unknown cause. So the zero of these shifts is unsure by about that much, and those from the blank were mostly more negative than the measured ones.", "threshold_shift_of_all_cells_V": {"mean": -0.308, "standard_error": 0.074, "cells": 126, "mean_from_the_stack_with_no_layer": -0.041}, "r2SCAN": {"vacuum_step_hafnia_less_silica_eV": 1.843, "slab_gap_eV": 1.861, "highest_filled_state_shares": {"O": 0.95, "Si": 0.0, "Hf": 0.04, "Nb": 0.0, "Dy": 0.0}, "lowest_empty_state_shares": {"O": 0.57, "Si": 0.43, "Hf": 0.0, "Nb": 0.0, "Dy": 0.0}, "threshold_shift_V": -3.451, "largest_force_left_eV_per_angstrom": 0.113, "dopants": {"Dy": {"effective_coordination_number": 5.27, "oxygen_bond_angstrom": 2.253, "share_of_its_oxygens_on_Si": 0.42, "share_of_its_oxygens_on_Hf": 0.42}, "Nb": {"effective_coordination_number": 4.84, "oxygen_bond_angstrom": 1.924, "share_of_its_oxygens_on_Si": 0.19, "share_of_its_oxygens_on_Hf": 0.62}}, "Si_O_Si_bridges": 42, "oxygens_on_one_Si": 11, "O_O_bonds": 0}, "structure_from_the_learned_potentials": {"cell_angstrom": [10.5, 10.5, 29.0], "elements": "O O O Si O Si O Si O O O Si Si O Si O Si O O Si O O O Si Si O O O Si Si O Si O Si O Si O Si O Si O O Si O Si O O O O Si O O O O O O O O O O Si O Si O Si O O O O O Si O Hf Hf O Hf O O O O O O Hf O Hf Hf O Hf O Hf O O O O O Hf Hf Hf O O Hf O Hf O O O O Hf Hf O O O Hf O O O Hf O O Hf O O O Hf O O O O O O Hf O Hf O O O Hf O O Hf O O Hf O O O O O O O Nb O Nb Dy Dy O Nb Nb O Dy O O O O O O O Dy", "tags": "111010011010001111101001000000111001010101100100101101010011110010001110222112122122121111221112111212121121212122121122212221212111212212121221111111111111111111111111", "positions_angstrom": [[2.435, 6.38, 9.78], [7.374, 9.27, 14.766], [4.48, 0.253, 9.536], [3.048, 6.274, 8.256], [7.491, 4.494, 12.287], [3.704, 4.766, 5.79], [3.866, 1.414, 7.301], [7.157, 8.576, 11.044], [9.785, 5.418, 15.301], [5.513, 8.206, 5.176], [5.711, 3.675, 14.022], [8.765, 9.824, 6.108], [5.03, 0.634, 8.118], [2.208, 0.648, 5.352], [4.718, 7.643, 12.715], [1.452, 5.904, 13.903], [5.592, 7.979, 8.374], [8.516, 7.834, 11.482], [8.642, 1.587, 9.57], [8.962, 6.721, 6.3], [3.431, 7.85, 11.689], [8.94, 5.704, 7.579], [10.147, 10.12, 5.264], [2.158, 7.764, 10.69], [7.987, 1.631, 8.095], [7.657, 6.452, 5.329], [0.04, 3.918, 8.737], [5.44, 9.821, 7.226], [5.764, 9.775, 5.619], [8.961, 4.293, 8.376], [6.513, 8.037, 9.616], [0.356, 6.574, 14.841], [9.916, 9.785, 9.549], [3.611, 1.467, 5.7], [2.461, 5.691, 5.187], [6.36, 5.011, 13.413], [8.666, 0.412, 7.298], [8.931, 0.24, 10.456], [1.766, 6.825, 7.434], [0.896, 10.144, 8.994], [6.324, 6.992, 7.373], [8.195, 4.542, 9.783], [4.333, 2.792, 13.924], [6.371, 1.542, 8.168], [6.106, 6.777, 5.768], [1.029, 1.289, 9.435], [8.414, 3.063, 7.446], [5.112, 5.533, 5.364], [4.187, 1.466, 14.799], [1.471, 6.856, 5.825], [5.964, 8.475, 12.062], [0.734, 7.681, 11.434], [4.819, 0.511, 5.024], [3.105, 3.69, 14.58], [8.879, 8.308, 6.705], [9.925, 3.2, 11.193], [3.632, 4.993, 7.411], [3.628, 3.132, 5.378], [4.46, 8.437, 14.082], [1.989, 9.215, 9.819], [9.87, 7.197, 12.167], [9.794, 5.606, 11.804], [1.202, 9.896, 5.77], [1.726, 8.403, 5.291], [8.784, 4.432, 11.317], [1.096, 9.805, 7.375], [4.09, 7.516, 8.454], [7.354, 10.024, 5.292], [7.476, 10.079, 10.593], [9.457, 0.522, 11.915], [0.557, 2.928, 9.962], [10.402, 6.494, 5.558], [4.165, 9.347, 23.542], [9.422, 9.342, 23.554], [5.312, 0.594, 23.976], [3.114, 9.31, 19.85], [1.786, 0.557, 20.301], [0.386, 2.342, 22.158], [7.054, 0.576, 20.327], [5.637, 5.846, 22.157], [5.308, 4.097, 23.971], [1.755, 7.586, 20.237], [4.161, 5.844, 23.542], [8.168, 2.342, 21.971], [5.767, 0.525, 18.538], [1.503, 0.594, 22.44], [7.052, 7.483, 20.244], [0.532, 7.611, 18.31], [6.923, 2.305, 18.461], [8.441, 5.83, 19.781], [0.389, 9.344, 22.159], [8.163, 5.846, 21.971], [9.778, 9.459, 17.99], [9.595, 4.081, 20.026], [7.146, 5.664, 18.137], [1.498, 7.593, 22.436], [5.724, 4.05, 18.697], [3.22, 2.333, 19.895], [9.576, 7.6, 19.799], [2.872, 0.599, 23.915], [0.572, 0.581, 18.516], [0.065, 7.589, 23.969], [3.182, 5.869, 19.858], [5.308, 7.595, 23.973], [4.337, 4.053, 20.174], [9.564, 0.584, 19.976], [8.126, 0.595, 23.933], [5.698, 7.618, 18.609], [4.162, 2.344, 23.544], [1.821, 2.357, 18.509], [2.911, 5.841, 21.953], [0.628, 7.56, 16.128], [1.499, 4.092, 22.437], [2.917, 9.355, 21.954], [4.316, 0.651, 19.993], [5.643, 9.347, 22.163], [8.402, 2.308, 19.828], [1.766, 5.834, 18.375], [2.868, 4.096, 23.91], [9.42, 2.34, 23.554], [0.383, 5.841, 22.154], [9.808, 5.68, 18.149], [8.123, 7.595, 23.927], [6.753, 4.095, 22.453], [0.065, 4.091, 23.972], [7.041, 4.146, 20.295], [2.915, 2.342, 21.953], [0.506, 9.881, 14.147], [2.869, 7.596, 23.905], [7.039, 9.361, 18.428], [8.453, 9.357, 19.791], [1.765, 4.142, 20.273], [9.417, 5.84, 23.553], [4.29, 7.561, 20.156], [8.122, 4.093, 23.927], [8.172, 9.352, 21.972], [9.788, 2.648, 16.059], [0.069, 0.591, 23.974], [8.522, 7.455, 16.571], [6.757, 0.596, 22.457], [5.725, 7.751, 16.549], [5.642, 2.344, 22.163], [6.752, 7.595, 22.454], [1.753, 9.319, 18.339], [9.758, 2.383, 18.201], [4.63, 5.79, 18.36], [9.129, 1.037, 14.977], [1.575, 1.399, 12.51], [5.628, 0.187, 16.544], [0.894, 3.822, 16.761], [8.128, 5.712, 16.218], [8.179, 3.766, 16.402], [0.577, 4.195, 18.602], [1.671, 3.95, 12.992], [3.088, 1.391, 11.002], [7.072, 5.815, 14.625], [5.712, 9.2, 15.435], [10.499, 0.943, 13.486], [9.888, 7.495, 13.758], [9.437, 9.306, 15.692], [4.514, 9.272, 18.408], [0.262, 2.834, 14.228], [4.027, 2.69, 12.326], [4.398, 2.523, 18.052], [1.964, 3.342, 10.588], [5.236, 6.073, 12.786], [0.83, 1.052, 16.529], [2.718, 2.3, 16.336]]}, "structure_after_r2SCAN": {"cell_angstrom": [10.5, 10.5, 29.0], "elements": "O O O Si O Si O Si O O O Si Si O Si O Si O O Si O O O Si Si O O O Si Si O Si O Si O Si O Si O Si O O Si O Si O O O O Si O O O O O O O O O O Si O Si O Si O O O O O Si O Hf Hf O Hf O O O O O O Hf O Hf Hf O Hf O Hf O O O O O Hf Hf Hf O O Hf O Hf O O O O Hf Hf O O O Hf O O O Hf O O Hf O O O Hf O O O O O O Hf O Hf O O O Hf O O Hf O O Hf O O O O O O O Nb O Nb Dy Dy O Nb Nb O Dy O O O O O O O Dy", "tags": "111010011010001111101001000000111001010101100100101101010011110010001110222112122122121111221112111212121121212122121122212221212111212212121221111111111111111111111111", "positions_angstrom": [[2.428, 6.309, 9.756], [7.622, 8.772, 14.575], [4.508, 0.164, 9.508], [3.048, 6.274, 8.256], [7.514, 4.205, 12.194], [3.704, 4.766, 5.79], [3.866, 1.414, 7.301], [7.174, 8.525, 11.06], [10.001, 5.018, 15.058], [5.513, 8.206, 5.176], [5.788, 3.516, 13.972], [8.765, 9.824, 6.108], [5.03, 0.634, 8.118], [2.208, 0.648, 5.352], [4.747, 7.407, 12.643], [1.597, 5.695, 13.609], [5.6, 7.953, 8.407], [8.533, 7.796, 11.494], [8.616, 1.532, 9.568], [8.962, 6.721, 6.3], [3.439, 7.682, 11.663], [8.94, 5.704, 7.579], [10.147, 10.12, 5.264], [2.151, 7.682, 10.685], [7.987, 1.631, 8.095], [7.657, 6.452, 5.329], [0.04, 3.918, 8.737], [5.44, 9.821, 7.226], [5.764, 9.775, 5.619], [8.961, 4.293, 8.376], [6.6, 8.015, 9.581], [0.52, 6.226, 14.656], [9.887, 9.725, 9.486], [3.611, 1.467, 5.7], [2.461, 5.691, 5.187], [6.448, 4.815, 13.312], [8.666, 0.412, 7.298], [8.926, 0.173, 10.43], [1.766, 6.825, 7.434], [0.888, 10.092, 9.002], [6.324, 6.992, 7.373], [8.16, 4.462, 9.749], [4.426, 2.637, 13.844], [6.371, 1.542, 8.168], [6.106, 6.777, 5.768], [1.014, 1.243, 9.359], [8.414, 3.063, 7.446], [5.112, 5.533, 5.364], [4.332, 1.212, 14.522], [1.471, 6.856, 5.825], [5.926, 8.337, 11.99], [0.706, 7.597, 11.361], [4.819, 0.511, 5.024], [3.206, 3.447, 14.598], [8.879, 8.308, 6.705], [9.962, 3.094, 11.13], [3.632, 4.993, 7.411], [3.628, 3.132, 5.378], [4.558, 8.057, 14.08], [1.978, 9.128, 9.792], [9.872, 7.07, 12.11], [9.74, 5.524, 11.658], [1.202, 9.896, 5.77], [1.726, 8.403, 5.291], [8.802, 4.286, 11.255], [1.096, 9.805, 7.375], [4.09, 7.516, 8.454], [7.354, 10.024, 5.292], [7.461, 10.048, 10.65], [9.552, 0.423, 11.839], [0.583, 2.87, 9.911], [10.402, 6.494, 5.558], [4.448, 8.802, 23.296], [9.705, 8.797, 23.308], [5.595, 0.049, 23.73], [3.374, 8.778, 19.6], [2.064, 0.024, 20.047], [0.669, 1.797, 21.911], [7.313, 0.04, 20.067], [5.92, 5.301, 21.911], [5.591, 3.552, 23.725], [2.021, 7.049, 19.977], [4.444, 5.298, 23.295], [8.451, 1.797, 21.725], [6.015, -0.013, 18.298], [1.786, 0.049, 22.193], [7.324, 6.957, 20.005], [0.781, 7.084, 18.114], [7.143, 1.769, 18.206], [8.694, 5.304, 19.563], [0.672, 8.799, 21.912], [8.446, 5.301, 21.724], [10.011, 8.971, 17.798], [9.866, 3.538, 19.816], [7.382, 5.181, 17.923], [1.781, 7.048, 22.189], [5.958, 3.517, 18.446], [3.471, 1.801, 19.652], [9.832, 7.076, 19.571], [3.155, 0.054, 23.668], [0.81, 0.05, 18.316], [0.348, 7.043, 23.723], [3.44, 5.338, 19.614], [5.59, 7.049, 23.726], [4.608, 3.512, 19.933], [9.822, 0.072, 19.771], [8.409, 0.049, 23.686], [5.955, 7.07, 18.406], [4.445, 1.798, 23.298], [2.004, 1.854, 18.313], [3.194, 5.296, 21.706], [0.882, 7.149, 15.939], [1.782, 3.547, 22.19], [3.2, 8.81, 21.708], [4.578, 0.12, 19.734], [5.926, 8.802, 21.916], [8.618, 1.771, 19.599], [1.992, 5.297, 18.147], [3.151, 3.55, 23.664], [9.703, 1.795, 23.307], [0.666, 5.296, 21.907], [10.031, 5.144, 17.934], [8.406, 7.05, 23.681], [7.036, 3.55, 22.207], [0.348, 3.546, 23.725], [7.308, 3.606, 20.028], [3.198, 1.797, 21.707], [0.702, 9.459, 13.898], [3.152, 7.051, 23.658], [7.288, 8.837, 18.173], [8.704, 8.839, 19.555], [2.043, 3.619, 20.033], [9.7, 5.295, 23.306], [4.552, 7.029, 19.926], [8.405, 3.548, 23.681], [8.455, 8.807, 21.725], [9.938, 2.201, 15.925], [0.352, 0.046, 23.728], [8.838, 7.001, 16.462], [7.04, 0.05, 22.21], [6.049, 7.163, 16.353], [5.925, 1.799, 21.917], [7.035, 7.05, 22.208], [1.991, 8.797, 18.107], [9.945, 1.856, 17.979], [4.866, 5.257, 18.117], [9.317, 0.588, 14.828], [1.733, 1.061, 12.324], [5.836, -0.278, 16.28], [1.073, 3.317, 16.561], [8.336, 5.319, 16.038], [8.357, 3.366, 16.148], [0.813, 3.67, 18.427], [1.81, 3.676, 12.969], [3.18, 1.386, 10.913], [7.282, 5.591, 14.437], [5.987, 8.664, 15.314], [10.691, 0.571, 13.382], [9.968, 7.205, 13.708], [9.682, 8.882, 15.534], [4.762, 8.725, 18.141], [0.48, 2.412, 14.128], [4.005, 2.759, 12.257], [4.585, 2.017, 17.795], [1.999, 3.267, 10.515], [5.345, 5.864, 12.621], [1.031, 0.526, 16.309], [2.866, 1.83, 16.156]]}, "notes_on_the_results": {"known_limit": "Where our DFT code holds a lanthanide's 4f shell in the core, it uses pslibrary's PAW files with an added f projector. That projector was set by agreement with VASP, so a repeat in VASP isn't wholly independent. "}, "run_times": ["melt and quench of 2 cells with the learned potential PET-MAD, 64 runs (168 atoms): 1,987 to 5,715 s each on 4 vCPUs (AMD EPYC, Intel Xeon).", "r²SCAN relaxation in our DFT code, 127 runs (168 atoms): 121 to 622 s each on 16 vCPUs (AMD EPYC, Intel Xeon).", "HSE06 single point in our DFT code, 4 runs (168 atoms): 424 to 1,151 s each on 16 vCPUs (AMD EPYC, Intel Xeon)."]}